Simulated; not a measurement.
{"formula": "Ru4ZnSi3", "space_group": "P4/mmm", "property": "band gap", "method": {"name": "HSE06, without phonons or spin–orbit coupling", "program": "dft", "known_error": "In our tests HSE06 closed several narrow gaps, of up to 0.3 eV, and an optical one of 0.75 eV. A zero can also be false where the real crystal has a lower symmetry."}, "structure": {"cell": {"a": 4.128, "c": 5.869}, "sites": [["Ru", "4i", 0, 0.5, 0.2585], ["Zn", "1a", 0, 0, 0], ["Si", "1b", 0, 0, 0.5], ["Si", "1c", 0.5, 0.5, 0], ["Si", "1d", 0.5, 0.5, 0.5]], "relaxed_in": "r²SCAN", "starting_structure": "a calculated one from the Alexandria database"}, "values": {"band_gap_eV": 0.0}, "ground_state": {"method": "r²SCAN", "program": "dft", "energy_above_hull_meV_per_atom": 7, "band_gap_eV": 0.0, "magnetic_order": "none"}, "run_times": {"this_property": ["HSE06 single point with band energies (8 atoms, 245 k-points, bands at 10 k-points): 19 s on 16 vCPUs (AMD EPYC)."]}}